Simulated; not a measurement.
{"formula": "NaBaAgSnSe4", "space_group": "I-4", "property": "band gap", "method": {"name": "HSE06, without phonons or spin–orbit coupling, but for the values that name the coupling", "program": "dft", "known_error": "In our tests on 80 compounds of Cu or Ag, HSE06 missed the measured gap by 0.35 eV on average, and was usually too narrow."}, "notes": ["The change that spin–orbit coupling makes to the gap is from HSE06 made self-consistent with it.", "Coordinates of k are in the reciprocal axes of the conventional cell."], "structure": {"cell": {"a": 7.429, "c": 8.273}, "sites": [["Na", "2a", 0, 0, 0], ["Ag", "2b", 0, 0, 0.5], ["Ba", "2c", 0, 0.5, 0.25], ["Sn", "2d", 0, 0.5, 0.75], ["Se", "8g", 0.1917, 0.2919, 0.5791]], "relaxed_in": "r²SCAN+rVV10", "starting_structure": "a calculated one from the Open Quantum Materials Database"}, "values": {"band_gap_eV": 1.67, "gap_type": "indirect", "valence_top_at": "zone-boundary point k = (0, 0, 1)", "conduction_bottom_at": "Γ", "least_direct_gap_eV": 2.13, "least_direct_gap_at": "Γ", "band_gap_with_spin_orbit_eV": 1.67, "least_direct_gap_with_spin_orbit_eV": 2.1}, "ground_state": {"method": "r²SCAN+rVV10", "program": "dft", "energy_above_hull_meV_per_atom": 8, "band_gap_eV": 1.15, "band_gap_with_spin_orbit_eV": 1.14, "magnetic_order": "none"}, "run_times": {"this_property": ["HSE06 single point with band energies (8 atoms, 4×4×4 k-mesh, bands at 1 k-point): 11 s on 16 vCPUs (AMD EPYC).", "HSE06 single point (8 atoms, 16 k-points): 8 s on 16 vCPUs (AMD EPYC).", "HSE06+SOC single point (8 atoms, 16 k-points): 29 s on 16 vCPUs (AMD EPYC).", "Together these used 13 vCPU-minutes."]}}